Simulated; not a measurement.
{"material": "amorphous SiO₂/largely crystalline HfO₂ with an oxide layer of 75% Sr and 25% Eu", "family": "dipole layers between amorphous silica and largely crystalline hafnia", "design": {"dopant": "Eu", "codopant": "Sr", "share": 75}, "added_cations_1e14_per_cm2": {"Eu": 1.81, "Sr": 5.44}, "method": "Learned potentials made this structure. NEP89 quenched the two films, and PET-MAD relaxed them, and then, with every mass set to 25 u, melted the middle of the stack at 5000 K, held it at 3200 K for 4.5 ps, cooled it to 1400 K in 9 ps and then to 100 K, and relaxed it. r²SCAN in VASP at 420 eV (PAW, Γ point, dipole correction) then relaxed it for up to 12 steps, towards 0.12 eV/Å. Atoms tagged 0 stayed where the potentials put them, and those tagged 2 moved as one body. A threshold shift is the vacuum step of a blank, which is the same stack with a layer of HfO₂, less this stack's. The learned potential is poor for open 4f shells, so it melted Y in place of Eu, and only the DFT relaxation tells the two apart. There Eu is trivalent, with its 4f electrons held in the core, so their levels are left out of the gap. Our DFT code has no PAW file of Eu, Gd or Yb with 4f in the core, so VASP calculated these cells. The undoped ones are our DFT code's.", "check_against_measurements": "This method missed its check: for six elements, differences between mean shifts were 0.32 V off, where 0.25 was allowed and predicting no change gives 0.44. That supports a large change's direction, and not its size. The other quantities are unchecked. No measured shift was compared for Eu. Measured with Sr alone, in other stacks: the most negative of five caps of unknown dose (Kirsch et al., Applied Physics Letters, 2008), whose shifts were 0.25 to 0.6 V in size (Sivasubramani et al., VLSI Symposium 2007).", "limits": "There is no silicon channel, gate metal or fixed charge, and the layer was put at the interface by hand. The potentials have no explicit long-range electrostatics. PET-MAD's energies favour large dipoles more than r²SCAN's do, so it probably exaggerates differences between layers. The slab's free faces can set its gap. The melt's height is fixed by an assumed volume for each oxide, which the added thickness mostly repeats.", "note": "This is one small glass. Its step scatters from glass to glass by 0.6 to 1.2 V, depending on the layer, so only the mean of many is a prediction. A state's shares are of its weight inside VASP's PAW spheres, and another division would give other shares.", "zero_of_the_shifts": "The blank only adds HfO₂ to HfO₂, which should shift nothing, yet its vacuum step lies 0.26 ± 0.05 V from that of the stack with no layer, for an unknown cause. So the zero of these shifts is unsure by about that much, and those from the blank were mostly more negative than the measured ones.", "threshold_shift_of_all_cells_V": {"mean": -1.008, "standard_error": 0.083, "cells": 128, "mean_from_the_stack_with_no_layer": -0.743}, "r2SCAN": {"vacuum_step_hafnia_less_silica_eV": -1.278, "slab_gap_eV": 3.706, "highest_filled_state_shares": {"O": 0.97, "Si": 0.01, "Hf": 0.0, "Sr": 0.02, "Eu": 0.0}, "lowest_empty_state_shares": {"O": 0.15, "Si": 0.0, "Hf": 0.85, "Sr": 0.0, "Eu": 0.0}, "threshold_shift_V": -0.018, "largest_force_left_eV_per_angstrom": 0.104, "dopants": {"Eu": {"effective_coordination_number": 5.59, "oxygen_bond_angstrom": 2.343, "share_of_its_oxygens_on_Si": 0.42, "share_of_its_oxygens_on_Hf": 0.58}, "Sr": {"effective_coordination_number": 5.26, "oxygen_bond_angstrom": 2.498, "share_of_its_oxygens_on_Si": 0.69, "share_of_its_oxygens_on_Hf": 0.48}}, "Si_O_Si_bridges": 40, "oxygens_on_one_Si": 16, "O_O_bonds": 0}, "structure_from_the_learned_potentials": {"cell_angstrom": [10.5, 10.5, 29.0], "elements": "O O Si O O O O Si O O O Si O O O Si O Si Si O O O O O O O Si O Si Si O O O Si O O Si O Si O Si O O O O Si O O Si O Si O O O O Si O O Si O O Si Si O O Si Si O Si Si O O O O Hf O O O O O O O O O Hf Hf O Hf Hf O O Hf O Hf O O O Hf O Hf Hf O O O O O O Hf Hf O O O Hf Hf O O Hf O Hf O O Hf O O O Hf O O O O Hf Hf O Hf O O O Hf O O O O Hf Hf O O O O O O O Sr Sr Eu Sr Sr Eu Sr Sr O O", "tags": "10001001100001100100101100100110101011111001100111110011100001001111001122121112221222121112211211212121222122111212121122221221111222112111212111111111111111111", "positions_angstrom": [[6.41, 9.282, 9.864], [10.329, 9.98, 5.484], [3.38, 1.358, 6.187], [6.757, 5.049, 8.381], [0.771, 9.352, 9.968], [6.169, 8.656, 5.683], [4.841, 9.188, 7.866], [3.694, 8.845, 11.911], [4.428, 2.73, 12.345], [3.032, 5.545, 5.258], [8.821, 7.913, 5.56], [7.364, 7.682, 6.227], [7.902, 3.769, 6.412], [8.292, 7.547, 10.369], [2.901, 2.278, 10.323], [0.332, 0.782, 6.302], [10.494, 8.426, 7.592], [4.051, 2.168, 9.198], [10.331, 9.633, 8.681], [9.469, 2.91, 8.408], [7.985, 7.05, 13.012], [4.723, 3.605, 9.008], [4.62, 6.207, 9.42], [5.063, 0.9, 9.634], [10.488, 4.592, 6.704], [1.016, 7.548, 5.293], [10.034, 3.68, 9.788], [3.54, 8.05, 5.921], [9.413, 3.357, 6.847], [5.661, 3.852, 12.513], [6.695, 8.678, 16.676], [0.295, 0.471, 7.906], [0.102, 2.472, 10.749], [10.304, 8.426, 5.962], [4.753, 9.642, 12.835], [1.853, 0.997, 5.866], [0.651, 9.444, 11.598], [7.865, 9.426, 12.254], [2.861, 2.979, 11.817], [5.97, 4.563, 11.075], [0.191, 1.885, 12.266], [9.912, 2.078, 5.98], [6.963, 6.157, 5.923], [9.178, 4.639, 10.669], [0.866, 4.613, 9.185], [3.625, 4.202, 6.025], [1.872, 6.428, 7.424], [10.454, 0.279, 12.14], [7.716, 8.539, 9.247], [3.576, 7.298, 12.153], [5.547, 4.948, 9.508], [9.629, 2.453, 13.336], [3.558, 1.579, 7.794], [3.666, 2.724, 5.335], [5.057, 7.536, 15.121], [4.965, 9.767, 9.345], [3.819, 9.173, 10.297], [4.324, 0.111, 5.72], [2.386, 6.914, 5.94], [5.187, 4.408, 6.392], [7.48, 7.823, 7.826], [8.592, 8.04, 11.907], [4.714, 9.126, 6.264], [2.556, 3.998, 7.248], [10.251, 8.157, 12.028], [8.335, 8.52, 16.907], [5.033, 8.187, 16.585], [1.789, 2.077, 12.712], [6.7, 4.818, 6.769], [1.29, 4.928, 7.66], [6.95, 2.918, 12.883], [8.779, 9.766, 9.086], [6.408, 5.655, 23.677], [1.158, 8.409, 21.916], [5.69, 4.447, 15.804], [1.149, 5.681, 21.725], [8.836, 7.204, 17.687], [0.05, 5.597, 15.158], [1.162, 0.625, 19.004], [4.662, 8.411, 21.905], [4.66, 0.436, 21.72], [6.408, 0.405, 23.672], [3.56, 4.683, 16.108], [2.905, 5.656, 23.671], [9.91, 9.529, 22.214], [8.156, 1.692, 23.31], [4.56, 3.886, 18.328], [8.157, 6.941, 23.307], [1.536, 7.295, 19.442], [2.738, 3.26, 20.03], [7.883, 4.26, 15.24], [4.658, 1.694, 23.303], [4.656, 3.16, 21.914], [4.72, 2.493, 19.706], [4.202, 9.627, 16.592], [9.908, 8.094, 23.742], [5.334, 4.81, 13.775], [8.504, 6.309, 19.508], [6.406, 8.096, 23.729], [5.237, 5.918, 18.986], [4.657, 6.946, 23.298], [1.298, 8.399, 17.8], [6.405, 2.846, 23.738], [1.005, 5.864, 17.661], [1.154, 3.157, 21.914], [9.905, 5.652, 23.677], [8.164, 8.406, 21.916], [2.661, 10.021, 18.162], [9.903, 4.276, 22.207], [9.904, 2.844, 23.734], [6.722, 7.033, 19.729], [9.975, 3.93, 20.23], [8.071, 3.014, 19.685], [2.904, 4.277, 22.207], [8.389, 4.541, 18.425], [2.911, 8.095, 23.728], [0.414, 7.308, 16.122], [9.911, 0.403, 23.686], [10.261, 0.789, 17.391], [3.065, 5.888, 19.287], [2.905, 2.845, 23.734], [2.911, 9.528, 22.203], [8.163, 0.43, 21.729], [4.659, 5.681, 21.721], [9.459, 1.75, 19.032], [1.156, 1.692, 23.306], [2.912, 0.404, 23.671], [6.088, 2.528, 15.843], [4.005, 0.988, 18.645], [6.333, 4.201, 20.162], [7.854, 2.228, 14.666], [6.408, 4.277, 22.208], [8.154, 3.152, 21.914], [1.154, 6.943, 23.306], [10.134, 7.269, 20.042], [8.782, 9.934, 17.56], [8.155, 5.68, 21.725], [0.888, 2.444, 19.798], [6.578, 1.736, 19.32], [2.686, 8.954, 19.938], [1.153, 0.434, 21.725], [4.516, 7.531, 17.938], [6.414, 9.529, 22.203], [2.58, 4.496, 17.838], [6.176, 5.641, 17.274], [9.085, 8.337, 15.48], [9.301, 2.076, 16.179], [1.471, 0.24, 16.522], [1.031, 3.133, 17.856], [7.146, 0.361, 14.562], [2.511, 4.523, 11.92], [2.732, 10.094, 14.609], [3.025, 5.978, 14.042], [9.681, 4.284, 16.648], [6.161, 0.61, 17.218], [2.513, 6.344, 10.265], [6.863, 8.679, 14.127], [6.41, 0.726, 11.874], [9.091, 4.951, 13.038], [2.15, 9.451, 12.222], [1.8, 7.91, 14.988]]}, "structure_after_r2SCAN": {"cell_angstrom": [10.5, 10.5, 29.0], "elements": "O O Si O O O O Si O O O Si O O O Si O Si Si O O O O O O O Si O Si Si O O O Si O O Si O Si O Si O O O O Si O O Si O Si O O O O Si O O Si O O Si Si O O Si Si O Si Si O O O O Hf O O O O O O O O O Hf Hf O Hf Hf O O Hf O Hf O O O Hf O Hf Hf O O O O O O Hf Hf O O O Hf Hf O O Hf O Hf O O Hf O O O Hf O O O O Hf Hf O Hf O O O Hf O O O O Hf Hf O O O O O O O Sr Sr Eu Sr Sr Eu Sr Sr O O", "tags": "10001001100001100100101100100110101011111001100111110011100001001111001122121112221222121112211211212121222122111212121122221221111222112111212111111111111111111", "positions_angstrom": [[6.422, 9.246, 9.868], [10.329, 9.98, 5.484], [3.38, 1.358, 6.187], [6.757, 5.049, 8.381], [0.772, 9.356, 9.966], [6.169, 8.656, 5.683], [4.841, 9.188, 7.866], [3.756, 8.849, 11.854], [4.494, 2.77, 12.326], [3.032, 5.545, 5.258], [8.821, 7.913, 5.56], [7.364, 7.682, 6.227], [7.902, 3.769, 6.412], [8.382, 7.541, 10.328], [2.948, 2.242, 10.333], [0.332, 0.782, 6.302], [10.494, 8.426, 7.592], [4.079, 2.158, 9.189], [10.331, 9.633, 8.681], [9.469, 2.91, 8.408], [8.011, 7.094, 12.964], [4.723, 3.605, 9.008], [4.591, 6.214, 9.334], [5.128, 0.909, 9.593], [10.488, 4.592, 6.704], [1.016, 7.548, 5.293], [10.059, 3.665, 9.783], [3.54, 8.05, 5.921], [9.413, 3.357, 6.847], [5.73, 3.893, 12.492], [6.853, 8.658, 16.449], [0.295, 0.471, 7.906], [0.164, 2.452, 10.716], [10.304, 8.426, 5.962], [4.837, 9.675, 12.74], [1.853, 0.997, 5.866], [0.707, 9.444, 11.599], [7.97, 9.475, 12.123], [2.928, 2.994, 11.801], [5.961, 4.63, 11.055], [0.269, 1.896, 12.242], [9.912, 2.078, 5.98], [6.963, 6.157, 5.923], [9.192, 4.606, 10.672], [0.874, 4.605, 9.182], [3.625, 4.202, 6.025], [1.872, 6.428, 7.424], [10.542, 0.285, 12.16], [7.739, 8.532, 9.241], [3.709, 7.299, 12.086], [5.531, 4.969, 9.486], [9.704, 2.496, 13.284], [3.558, 1.579, 7.794], [3.666, 2.724, 5.335], [5.079, 7.478, 15.072], [5.0, 9.773, 9.33], [3.822, 9.211, 10.254], [4.324, 0.111, 5.72], [2.386, 6.914, 5.94], [5.187, 4.408, 6.392], [7.48, 7.823, 7.826], [8.667, 8.058, 11.864], [4.714, 9.126, 6.264], [2.556, 3.998, 7.248], [10.322, 8.145, 12.03], [8.492, 8.532, 16.762], [5.163, 8.198, 16.497], [1.86, 2.097, 12.708], [6.7, 4.818, 6.769], [1.29, 4.928, 7.66], [7.037, 2.972, 12.824], [8.774, 9.785, 9.064], [6.62, 5.56, 23.501], [1.37, 8.314, 21.74], [5.799, 4.484, 15.806], [1.361, 5.586, 21.549], [8.954, 7.218, 17.568], [0.264, 5.661, 15.066], [1.299, 0.614, 18.862], [4.874, 8.316, 21.729], [4.872, 0.34, 21.544], [6.62, 0.31, 23.496], [3.699, 4.726, 16.037], [3.117, 5.561, 23.495], [10.122, 9.434, 22.038], [8.368, 1.597, 23.133], [4.768, 3.933, 18.174], [8.369, 6.846, 23.131], [1.707, 7.322, 19.344], [2.946, 3.328, 19.877], [8.028, 4.277, 15.174], [4.87, 1.598, 23.127], [4.868, 3.064, 21.738], [4.925, 2.525, 19.531], [4.356, 9.654, 16.465], [10.12, 7.998, 23.565], [5.43, 4.822, 13.779], [8.663, 6.388, 19.4], [6.618, 8.001, 23.552], [5.409, 5.982, 18.921], [4.869, 6.85, 23.122], [1.458, 8.441, 17.718], [6.617, 2.751, 23.562], [1.199, 5.915, 17.612], [1.366, 3.061, 21.738], [10.117, 5.556, 23.501], [8.376, 8.31, 21.74], [2.824, 10.048, 18.044], [10.115, 4.18, 22.031], [10.116, 2.749, 23.558], [6.884, 7.083, 19.679], [10.192, 3.863, 20.075], [8.268, 3.035, 19.533], [3.116, 4.182, 22.031], [8.574, 4.615, 18.363], [3.123, 8.0, 23.552], [0.613, 7.372, 16.037], [10.123, 0.308, 23.51], [10.377, 0.729, 17.261], [3.279, 5.96, 19.189], [3.117, 2.75, 23.558], [3.123, 9.433, 22.027], [8.375, 0.335, 21.553], [4.871, 5.586, 21.545], [9.65, 1.81, 18.809], [1.368, 1.597, 23.13], [3.124, 0.309, 23.494], [6.252, 2.579, 15.827], [4.155, 1.022, 18.52], [6.528, 4.179, 20.011], [7.959, 2.278, 14.603], [6.62, 4.182, 22.032], [8.366, 3.057, 21.738], [1.366, 6.848, 23.129], [10.294, 7.343, 19.925], [8.85, 9.94, 17.493], [8.367, 5.585, 21.549], [1.102, 2.443, 19.608], [6.766, 1.768, 19.156], [2.882, 8.97, 19.807], [1.365, 0.339, 21.549], [4.739, 7.643, 17.924], [6.626, 9.433, 22.027], [2.77, 4.554, 17.773], [6.336, 5.728, 17.207], [9.394, 8.436, 15.419], [9.436, 2.02, 16.051], [1.622, 0.267, 16.421], [1.282, 3.168, 17.727], [7.19, 0.438, 14.421], [2.548, 4.534, 11.866], [2.842, 10.218, 14.508], [3.118, 5.998, 13.995], [9.888, 4.289, 16.567], [6.342, 0.586, 17.1], [2.511, 6.368, 10.245], [6.767, 8.736, 13.965], [6.572, 0.818, 11.758], [9.192, 5.02, 13.027], [2.215, 9.424, 12.193], [1.982, 7.987, 14.912]]}, "run_times": ["melt and quench of 2 cells with the learned potential PET-MAD, 64 runs (161 atoms): 1,931 to 5,747 s each on 4 vCPUs (AMD EPYC, Intel Xeon).", "r²SCAN relaxation in VASP, 128 runs (161 atoms): 1,063 to 5,224 s each on 16 vCPUs (AMD EPYC, Intel Xeon).", "HSE06 single point in VASP, 4 runs (161 atoms): 1,303 to 2,457 s each on 16 vCPUs (AMD EPYC, Intel Xeon)."]}